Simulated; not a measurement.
{"material": "P6₃/mmc Sr(10-11) on P6₃/mmc PtSn(10-10)", "family": "joints between two conductors", "design": {"substrate": "PtSn", "film": "Sr", "fit": 1}, "method": "One abrupt interface between two stoichiometric slabs in vacuum, at 0 K, with the film strained to the substrate. Indices are on the axes of each space group's standard setting. Each crystal was relaxed beforehand in r²SCAN+rVV10 in VASP. The learned potential PET-MAD ranked its faces and endings, and with D3 chose the arrangement, and but for magnetic metals and some other magnets set the film's thinning and inner displacements and each slab's far face, which DFT holds as they are. r²SCAN+rVV10 in our DFT code (PAW, 480 eV, dipole correction) relaxed up to 6 Å on each side of the interface, and the same atoms of each slab alone, for up to three pairs of endings. The values are those of the pair with the highest work of separation less the cost of its two cuts, which is the potential's less what the bare slabs gain in DFT.", "check_against_measurements": {"summary": "The works were compared with published values for 30 pairs. The 6 pairs of solid elements, whose values rest on estimated surface energies, were 0.27 J/m² off (root mean square), but the 24 of a metal on a carbide, nitride or boride, mostly measured as liquid drops and then raised by 28% (the median by which the solid metals' calculated surface energies exceed their liquids' measured surface tensions), were 1.3 J/m² too high on average, and their differences hardly beat predicting none (1.15 against 1.26 J/m²). The work functions of 41 faces, nearly all of elements, were 0.31 eV off, and 0.11 eV too low on average. Works between other compounds, and the distance, are unchecked. About a fifth of the library was added after this comparison: most of its magnets, ordered alloys and semimetals, every crystal of over 24 atoms, and those with Pr, Nd or a noble gas.", "properties": {"work of separation": {"bar": "missed, with an error in a change of 1.18 J/m², against a bar of 0.45 and 1.44 for predicting no change", "least_change_taken_as_resolved": "1.45 J/m²"}, "contact potential": {"bar": "missed, with an error in a change of 0.41 eV, against a bar of 0.30 and 0.82 for predicting no change", "least_change_taken_as_resolved": "0.45 eV"}}}, "warnings": ["Nothing tests how far the two crystals would react in time, or whether this interface could be grown. Other faces, endings or oxygen contents can give very different values."], "caution": "Some of these results are doubtful; see the notes after them.", "substrate": {"formula": "PtSn", "space_group": "P6_3/mmc", "lattice_lengths_A": [4.128, 4.128, 5.466], "face": "(10-10)", "cells_in_the_ending": 1, "outer_planes_before_relaxing": "Sn, Pt₂ at 1.2 Å, Sn at 2.4 Å", "on_the_relaxed_bare_face": "each element's outermost atom lies at a depth of 0.0 Å for Sn and 1.1 Å for Pt", "bare_work_function_eV": 4.51}, "film": {"formula": "Sr", "space_group": "P6_3/mmc", "lattice_lengths_A": [4.275, 4.275, 7.102], "face": "(10-11)", "cells_in_the_ending": 1, "outer_planes_before_relaxing": "Sr, Sr at 0.5 Å", "note": "The lattice lengths are the unstrained crystal's, and the bare levels the strained film's.", "bare_work_function_eV": 2.58}, "fit": "4 cells of Sr(10-11) on 6 of PtSn(10-10), with [11-2-3] along [1-210], in 135.4 Å² and 128 atoms; the film is strained by +0.2% and −1.4% in the plane and +0.3% along its normal", "values": {"work_of_separation_J_per_m2": 1.98, "shortest_distance_across_A": 2.96, "contact_potential_eV": -1.94}, "standard_errors": {}, "definitions": {"work_of_separation_J_per_m2": "The energy to part the interface into two relaxed slabs, with the film still strained.", "shortest_distance_across_A": "The shortest distance between an atom of the substrate and one of the film.", "contact_potential_eV": "The film's work function less the substrate's, on the bare faces that join."}, "search": ["the learned potential PET-MAD, with D3's dispersion, relaxed 32 placings, and has a work of separation of 1.95 J/m² for this one", "PtSn ends, before relaxing and in one cell of its face, in Sn, Pt₂ at 1.2 Å, Sn at 2.4 Å", "Sr ends, before relaxing and in one cell of its face, in Sr, Sr at 0.5 Å"], "other_endings": [], "bonding": "shortest distance across 2.96 Å (Sr–Pt, the film's atom first); contacts within 1.17 times their covalent radii and 0.7 Å of both atoms' shortest: Sr–Pt 13.3 per nm² at 2.96–3.64 Å, Sr–Sn 14.8 per nm² at 3.17–3.66 Å", "structure": {"cell_A": [[-8.256, 0.0, 0.0], [-4.128, -16.399, 0.0], [0.0, 0.0, 38.4]], "symbols": "Sn Pt Pt Sn Sn Pt Pt Sn Sn Pt Pt Sn Sn Pt Pt Sn Sn Pt Pt Sn Sn Pt Pt Sn Sn Pt Pt Sn Sn Pt Pt Sn Sn Pt Pt Sn Sn Pt Pt Sn Sn Pt Pt Sn Sn Pt Pt Sn Sn Pt Pt Sn Sn Pt Pt Sn Sn Pt Pt Sn Sn Pt Pt Sn Sn Pt Pt Sn Sn Pt Pt Sn Sn Pt Pt Sn Sn Pt Pt Sn Sn Pt Pt Sn Sn Pt Pt Sn Sn Pt Pt Sn Sn Pt Pt Sn Sr Sr Sr Sr Sr Sr Sr Sr Sr Sr Sr Sr Sr Sr Sr Sr Sr Sr Sr Sr Sr Sr Sr Sr Sr Sr Sr Sr Sr Sr Sr Sr", "substrate_atoms": 96, "positions_from_the_learned_potential_A": [[-8.26, -9.56, 6.83], [-6.2, -10.95, 7.89], [-6.2, -8.18, 7.89], [-4.13, -6.83, 9.03], [-6.19, -9.56, 10.23], [-8.26, -10.93, 11.4], [-8.26, -8.2, 11.41], [-6.19, -6.83, 12.58], [-8.26, -9.57, 13.77], [-6.18, -10.93, 14.97], [-6.17, -8.21, 14.98], [-4.13, -6.86, 16.23], [-6.15, -9.57, 17.37], [-8.27, -10.95, 18.53], [-8.27, -8.2, 18.53], [-6.27, -6.57, 19.67], [-8.26, -4.1, 6.83], [-6.2, -5.48, 7.89], [-6.2, -2.71, 7.89], [-4.13, -1.37, 9.03], [-6.19, -4.1, 10.23], [-8.26, -5.47, 11.4], [-8.26, -2.73, 11.41], [-6.19, -1.37, 12.58], [-8.26, -4.1, 13.77], [-6.18, -5.48, 14.95], [-6.19, -2.74, 14.92], [-4.13, -1.35, 16.03], [-6.17, -4.1, 17.3], [-8.26, -5.44, 18.34], [-8.25, -2.73, 18.36], [-6.17, -1.37, 19.63], [-4.13, -9.56, 6.83], [-10.32, -10.95, 7.89], [-2.07, -8.18, 7.89], [-8.26, -6.83, 9.03], [-10.32, -9.56, 10.23], [-4.13, -10.93, 11.4], [-4.13, -8.2, 11.41], [-2.06, -6.83, 12.58], [-4.13, -9.57, 13.77], [-10.35, -10.93, 14.98], [-2.09, -8.21, 14.98], [-8.26, -6.88, 16.08], [-10.38, -9.57, 17.38], [-4.14, -10.96, 18.72], [-4.13, -8.19, 18.74], [-1.98, -6.55, 19.74], [-4.13, -4.1, 6.83], [-2.07, -5.48, 7.89], [-2.07, -2.71, 7.89], [-8.26, -1.37, 9.03], [-2.06, -4.1, 10.23], [-4.13, -5.47, 11.4], [-4.13, -2.73, 11.41], [-2.06, -1.37, 12.58], [-4.13, -4.1, 13.77], [-2.08, -5.48, 14.95], [-2.07, -2.74, 14.92], [-8.26, -1.37, 16.02], [-2.09, -4.09, 17.31], [-4.12, -5.43, 18.54], [-4.13, -2.71, 18.36], [-2.06, -1.37, 19.59], [-8.26, -15.03, 6.83], [-2.07, -0.01, 7.89], [-6.2, -13.64, 7.89], [-4.13, -12.3, 9.03], [-6.19, -15.03, 10.23], [-4.13, -0.0, 11.4], [-8.26, -13.66, 11.41], [-6.19, -12.3, 12.58], [-8.26, -15.03, 13.77], [-6.19, -16.39, 14.92], [-6.19, -13.66, 14.95], [-4.13, -12.27, 16.22], [-6.18, -15.06, 17.3], [-4.14, -0.0, 18.38], [-8.27, -13.69, 18.33], [-6.27, -12.59, 19.68], [-4.13, -15.03, 6.83], [-6.2, -0.01, 7.89], [-10.32, -13.64, 7.89], [-8.26, -12.3, 9.03], [-10.32, -15.03, 10.23], [-0.0, -0.0, 11.4], [-4.13, -13.66, 11.41], [-10.32, -12.3, 12.58], [-4.13, -15.03, 13.77], [-10.33, -16.39, 14.92], [-10.33, -13.66, 14.95], [-8.26, -12.25, 16.09], [-10.35, -15.05, 17.3], [-8.26, -0.03, 18.37], [-4.15, -13.72, 18.51], [-10.3, -12.58, 19.69], [-1.16, -4.57, 31.57], [-6.29, -1.61, 31.12], [-3.4, -3.0, 28.36], [-7.51, -4.11, 27.87], [-4.64, -5.32, 25.32], [-1.57, -2.57, 24.59], [-8.03, -3.94, 21.12], [-4.18, -7.13, 22.09], [-8.38, -8.67, 31.57], [-5.26, -5.71, 31.12], [-2.37, -7.1, 28.36], [-6.48, -8.21, 27.87], [-3.56, -9.59, 25.2], [-8.57, -6.8, 24.07], [-6.41, -9.57, 20.7], [-10.13, -9.59, 20.74], [-7.35, -12.77, 31.57], [-4.23, -9.81, 31.12], [-9.59, -11.2, 28.36], [-5.45, -12.31, 27.87], [-10.66, -13.82, 25.18], [-7.71, -10.91, 24.49], [-4.21, -12.12, 22.18], [-8.36, -15.08, 21.14], [-2.19, -0.48, 31.57], [-11.45, -13.91, 31.12], [-8.56, -15.3, 28.36], [-0.29, -0.01, 27.87], [-5.77, -1.39, 24.53], [-6.5, -14.87, 24.75], [-4.17, -15.71, 21.28], [-3.97, -3.58, 21.2]], "relaxed_positions_A": [[-8.26, -9.56, 6.83], [-6.2, -10.95, 7.89], [-6.2, -8.18, 7.89], [-4.13, -6.83, 9.03], [-6.19, -9.56, 10.23], [-8.26, -10.93, 11.4], [-8.26, -8.2, 11.41], [-6.19, -6.83, 12.58], [-8.26, -9.57, 13.77], [-6.17, -10.92, 14.98], [-6.17, -8.21, 14.98], [-4.13, -6.87, 16.24], [-6.15, -9.57, 17.39], [-8.27, -10.95, 18.55], [-8.27, -8.19, 18.55], [-6.26, -6.57, 19.69], [-8.26, -4.1, 6.83], [-6.2, -5.48, 7.89], [-6.2, -2.71, 7.89], [-4.13, -1.37, 9.03], [-6.19, -4.1, 10.23], [-8.26, -5.47, 11.4], [-8.26, -2.73, 11.41], [-6.19, -1.37, 12.58], [-8.26, -4.1, 13.77], [-6.18, -5.48, 14.95], [-6.18, -2.75, 14.93], [-4.13, -1.34, 16.05], [-6.17, -4.1, 17.33], [-8.27, -5.44, 18.36], [-8.25, -2.73, 18.39], [-6.17, -1.38, 19.64], [-4.13, -9.56, 6.83], [-10.32, -10.95, 7.89], [-2.07, -8.18, 7.89], [-8.26, -6.83, 9.03], [-10.32, -9.56, 10.23], [-4.13, -10.93, 11.4], [-4.13, -8.2, 11.41], [-2.06, -6.83, 12.58], [-4.13, -9.57, 13.77], [-10.34, -10.92, 14.98], [-2.08, -8.21, 14.98], [-8.26, -6.89, 16.1], [-10.38, -9.57, 17.4], [-4.14, -10.95, 18.75], [-4.13, -8.2, 18.78], [-1.99, -6.55, 19.76], [-4.13, -4.1, 6.83], [-2.07, -5.48, 7.89], [-2.07, -2.71, 7.89], [-8.26, -1.37, 9.03], [-2.06, -4.1, 10.23], [-4.13, -5.47, 11.4], [-4.13, -2.73, 11.41], [-2.06, -1.37, 12.58], [-4.13, -4.1, 13.77], [-2.07, -5.48, 14.96], [-2.07, -2.75, 14.93], [-8.26, -1.38, 16.04], [-2.08, -4.09, 17.33], [-4.12, -5.43, 18.54], [-4.13, -2.71, 18.37], [-2.06, -1.37, 19.6], [-8.26, -15.03, 6.83], [-2.07, -0.01, 7.89], [-6.2, -13.64, 7.89], [-4.13, -12.3, 9.03], [-6.19, -15.03, 10.23], [-4.13, -0.0, 11.4], [-8.26, -13.66, 11.41], [-6.19, -12.3, 12.58], [-8.26, -15.03, 13.77], [-6.19, -16.39, 14.93], [-6.18, -13.66, 14.96], [-4.13, -12.26, 16.24], [-6.18, -15.06, 17.33], [-4.13, -0.01, 18.41], [-8.26, -13.69, 18.36], [-6.25, -12.59, 19.71], [-4.13, -15.03, 6.83], [-6.2, -0.01, 7.89], [-10.32, -13.64, 7.89], [-8.26, -12.3, 9.03], [-10.32, -15.03, 10.23], [-0.0, -0.0, 11.4], [-4.13, -13.66, 11.41], [-10.32, -12.3, 12.58], [-4.13, -15.03, 13.77], [-10.33, -16.39, 14.93], [-10.33, -13.66, 14.96], [-8.26, -12.25, 16.1], [-10.34, -15.05, 17.33], [-8.25, -0.03, 18.38], [-4.14, -13.73, 18.51], [-10.3, -12.57, 19.69], [-1.16, -4.57, 31.61], [-6.29, -1.61, 31.16], [-3.4, -2.99, 28.4], [-7.51, -4.11, 27.91], [-4.64, -5.33, 25.38], [-1.58, -2.53, 24.58], [-8.02, -3.97, 21.11], [-4.2, -7.14, 22.11], [-8.38, -8.67, 31.61], [-5.26, -5.71, 31.16], [-2.37, -7.09, 28.4], [-6.48, -8.21, 27.91], [-3.55, -9.58, 25.25], [-8.62, -6.75, 24.11], [-6.41, -9.57, 20.7], [-10.11, -9.59, 20.77], [-7.35, -12.77, 31.61], [-4.23, -9.81, 31.16], [-9.59, -11.19, 28.4], [-5.45, -12.31, 27.91], [-10.66, -13.82, 25.26], [-7.7, -10.87, 24.5], [-4.18, -12.1, 22.2], [-8.36, -15.06, 21.15], [-2.19, -0.47, 31.61], [-11.45, -13.91, 31.16], [-8.56, -15.29, 28.4], [-0.29, -0.01, 27.91], [-5.79, -1.4, 24.57], [-6.48, -14.84, 24.78], [-4.15, -15.7, 21.27], [-3.97, -3.58, 21.2]], "largest_force_eV_per_A": 0.055}, "notes_on_the_results": {"warnings": ["The joined cell has rearranged, moving an atom of Sr in Sr by 2.8 Å, and another search could end elsewhere.", "In the joined cell, through much of the slab of Sr, some distances between neighbours have changed by about 0.5 Å beyond any strain, so it may no longer have the structure that is named."]}, "run_times": ["structure search with the learned potential PET-MAD and D3 (128 atoms): 213 s on 16 vCPUs (AMD EPYC).", "r²SCAN+rVV10 relaxation of a slab in our DFT code, 3 runs (32 to 128 atoms): 33 to 405 s each on 16 vCPUs (Intel Xeon).", "r²SCAN+rVV10 single point of a slab in our DFT code, 3 runs (32 to 128 atoms): 47 to 614 s each on 16 vCPUs (Intel Xeon)."]}